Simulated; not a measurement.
{"material": "amorphous B₅₅H₂₉C₈Si₈ at 1.583 g/cm³", "family": "covalent amorphous films", "design": {"base": "B", "second": "C", "second_percent": 8, "third": "H", "third_percent": 29, "fourth": "Si", "fourth_percent": 8, "packing": 73}, "nominal_atomic_percent": {"B": 55.0, "C": 8.0, "H": 29.0, "Si": 8.0}, "method": "One cell of this glass, which learned potentials quenched from the melt and DFT then relaxed. One cell's values scatter about the glass's. Springs hindered gas molecules from forming while it was hot, and where there is Si they also hinder any O from bonding to C or H. The density is an input. So fast a quench leaves far more dangling bonds than a real film has, and the composition may really crystallise or unmix. VASP then calculated the cells in r²SCAN+rVV10 at one k-point, without spin. A cell counts as relaxed if no force is over 0.15 eV/Å. A learned potential proposes how the ions follow a strain or a field, and directions in which it slides are pinned. That can leave one cell's modulus a fifth too high. The moduli are Voigt's averages, an upper bound. Neighbours are counted within 0.4 Å of the sum of their covalent radii but not across four-membered rings, and their means are over the atoms other than hydrogen. The mean bond length averages each kind of bond's median, and leaves out bonds to hydrogen. The formation energy is from the elements' crystals and molecules, whose runs had their own cutoff and k-meshes, with no correction. The electrons' responses are plain r²SCAN's. The spectrum is of independent electrons on a finer mesh, with the empty bands raised by HSE06's shift. The index is at 633 nm, from ε∞ in a finite field, with that spectrum's dispersion. A defect's absorption can pull a cell's index below √ε∞.", "check_against_measurements": {"summary": "Against measurements on deposited films, at their measured densities, this method's mean error, and its root-mean-square error in a change, were: Young's modulus 15% high and 31% (9 cases, and 4 with no value); index 31% high and 76% (10 cases, and 7 with no value); dielectric constant κ 4% low and 23% (13 cases, and 1 with no value). Over amorphous materials of all sorts, they were 1% high and 2% for 50 bond lengths, and 1% high and 13% for 53 coordination numbers. The index did no better than predicting no change. No formation energy or thermal conductivity was compared.", "properties": {"Young's modulus": {"bar": "missed, with an error in a change of 31%, against a bar of 22% and 143% for predicting no change", "least_change_taken_as_resolved": "37%"}, "dielectric constant κ": {"bar": "missed, with an error in a change of 23%, against a bar of 15% and 40% for predicting no change", "least_change_taken_as_resolved": "27%"}, "mean bond length": {"bar": "missed, with an error in a change of 2.7% among films, against a bar of 2% and 22% for predicting no change", "least_change_taken_as_resolved": "4%"}, "mean coordination number": {"bar": "missed, with an error in a change of 13% (15% among films), against a bar of 10% and 69% for predicting no change", "least_change_taken_as_resolved": "17%"}}, "failed": {"refractive index": "an error in a change of 76%, against a bar of 3.5% and 18% for predicting no change"}}, "caution": "Some of these results are doubtful; see the notes after them.", "atoms_in_the_cell": {"B": 68, "C": 10, "H": 36, "Si": 10}, "density_g_per_cm3": 1.583, "youngs_modulus_gpa": 109.057, "mean_coordination": 5.443, "mean_bond_length_angstrom": 1.824, "formation_energy_ev_per_atom": 0.092, "pressure_gpa": -2.729, "bulk_modulus_gpa": 56.123, "shear_modulus_gpa": 46.362, "failures": [], "structure_from_the_learned_potential": {"cubic_cell_side_angstrom": 10.714, "positions_angstrom": {"B": [[4.478, 3.056, 0.592], [0.887, 0.445, 2.728], [3.534, 4.513, 8.637], [8.704, 2.353, 6.53], [4.72, 3.632, 9.718], [4.995, 3.145, 3.51], [2.301, 2.478, 2.653], [3.924, 4.402, 6.882], [7.954, 4.549, 1.861], [0.368, 3.174, 2.011], [5.899, 3.0, 8.498], [0.468, 3.915, 7.295], [4.092, 7.152, 4.036], [9.934, 4.272, 4.655], [1.826, 3.225, 0.942], [3.452, 1.039, 2.41], [3.332, 3.773, 3.408], [0.79, 8.43, 2.57], [2.417, 9.528, 4.955], [9.741, 5.09, 7.407], [0.218, 2.574, 4.538], [4.588, 4.235, 2.102], [5.688, 2.772, 1.822], [5.421, 3.396, 6.842], [9.599, 3.409, 7.939], [4.16, 3.042, 8.046], [7.607, 3.828, 0.083], [3.579, 2.024, 3.846], [0.343, 0.711, 0.627], [1.71, 1.693, 10.604], [10.118, 1.532, 5.643], [6.111, 1.773, 7.2], [4.867, 5.4, 9.476], [3.726, 7.899, 2.491], [10.36, 1.609, 1.916], [5.075, 1.502, 2.959], [1.078, 6.824, 3.293], [0.888, 3.931, 5.489], [6.388, 4.334, 9.51], [2.542, 6.577, 4.73], [3.613, 8.186, 5.366], [9.148, 2.6, 4.567], [1.01, 2.241, 6.053], [8.308, 4.121, 7.057], [10.689, 8.091, 4.047], [0.186, 2.459, 0.406], [4.986, 1.515, 8.457], [3.91, 8.929, 3.888], [6.123, 5.793, 8.314], [2.1, 7.551, 1.924], [2.922, 6.405, 2.92], [0.001, 5.407, 5.862], [0.796, 6.921, 5.174], [5.574, 5.166, 6.64], [2.0, 0.434, 1.007], [0.731, 8.825, 5.424], [0.951, 9.648, 3.78], [1.71, 5.694, 0.073], [4.355, 5.859, 7.813], [2.455, 9.144, 2.807], [10.451, 2.051, 7.293], [2.062, 7.843, 5.918], [4.361, 1.679, 6.912], [8.958, 5.287, 5.857], [8.242, 3.759, 5.382], [3.032, 2.038, 1.037], [6.813, 4.315, 7.747], [4.709, 1.455, 1.208]], "C": [[2.579, 10.502, 2.151], [8.409, 8.977, 9.105], [7.266, 3.069, 1.504], [7.527, 1.257, 6.785], [7.732, 9.814, 2.008], [2.231, 4.69, 1.088], [1.878, 7.207, 0.387], [3.156, 8.874, 8.674], [3.078, 4.976, 2.226], [0.794, 2.043, 3.144]], "H": [[0.369, 5.908, 2.772], [3.846, 8.775, 9.511], [8.369, 6.274, 5.522], [1.161, 7.866, 10.617], [7.486, 10.632, 1.328], [10.48, 10.584, 0.026], [6.792, 6.773, 8.345], [4.511, 8.051, 1.607], [9.511, 7.986, 3.912], [8.133, 5.038, 0.645], [8.832, 8.561, 8.19], [7.346, 9.176, 8.961], [8.018, 10.19, 2.993], [6.854, 9.178, 2.123], [2.838, 7.397, 10.605], [7.448, 0.657, 5.872], [8.672, 1.545, 9.785], [4.783, 0.682, 9.262], [0.089, 8.7, 1.65], [8.919, 9.907, 9.355], [7.87, 0.561, 7.557], [2.19, 9.227, 9.037], [0.102, 9.355, 6.277], [4.809, 9.688, 3.803], [4.632, 6.135, 10.385], [1.659, 6.441, 8.191], [8.532, 8.261, 9.919], [10.592, 1.178, 8.094], [1.999, 1.563, 9.46], [3.541, 9.651, 8.009], [10.008, 0.37, 5.453], [5.833, 0.735, 3.455], [9.729, 5.938, 8.254], [4.464, 8.326, 6.216], [5.085, 0.541, 0.555], [8.57, 9.248, 1.603]], "Si": [[5.841, 6.343, 4.764], [2.979, 7.342, 7.613], [6.28, 5.273, 2.762], [6.274, 3.908, 4.903], [9.264, 2.912, 9.888], [1.598, 4.924, 8.844], [2.75, 4.617, 5.201], [9.898, 4.632, 2.72], [2.847, 1.151, 5.604], [8.589, 2.227, 2.576]]}}, "structure_relaxed_by_dft": {"cubic_cell_side_angstrom": 10.714, "positions_angstrom": {"B": [[4.477, 3.037, 0.614], [0.83, 0.519, 2.669], [3.471, 4.491, 8.703], [8.734, 2.458, 6.498], [4.703, 3.643, 9.761], [4.955, 3.017, 3.526], [2.359, 2.279, 2.636], [3.896, 4.368, 6.96], [7.987, 4.743, 1.763], [0.256, 3.278, 1.878], [5.889, 2.991, 8.54], [0.329, 4.43, 7.394], [4.007, 7.054, 4.019], [9.864, 4.291, 4.629], [1.789, 3.112, 0.885], [3.539, 0.905, 2.326], [3.323, 3.669, 3.513], [0.802, 8.468, 2.554], [2.509, 9.521, 4.961], [9.561, 5.304, 7.364], [0.215, 2.572, 4.467], [4.511, 4.164, 2.114], [5.698, 2.802, 1.834], [5.403, 3.396, 6.863], [9.602, 3.573, 7.944], [4.142, 3.009, 8.096], [7.644, 3.905, 0.09], [3.622, 1.858, 3.802], [0.355, 0.676, 0.699], [1.71, 1.61, 10.577], [10.206, 1.569, 5.721], [6.187, 1.783, 7.266], [4.834, 5.388, 9.531], [3.702, 7.783, 2.48], [10.33, 1.645, 1.895], [5.142, 1.417, 2.904], [1.024, 6.865, 3.289], [0.877, 3.855, 5.725], [6.382, 4.35, 9.551], [2.533, 6.508, 4.799], [3.622, 8.097, 5.365], [9.188, 2.564, 4.635], [1.129, 2.082, 5.789], [8.267, 4.158, 7.012], [10.695, 8.144, 4.054], [0.163, 2.407, 0.34], [5.008, 1.467, 8.442], [3.923, 8.82, 3.877], [6.082, 5.79, 8.365], [2.051, 7.466, 1.927], [2.791, 6.303, 2.961], [10.649, 5.463, 5.892], [0.753, 6.952, 5.171], [5.508, 5.157, 6.727], [2.033, 0.396, 1.011], [0.795, 8.884, 5.394], [1.027, 9.695, 3.742], [1.563, 5.612, 0.168], [4.303, 5.848, 7.886], [2.485, 9.064, 2.77], [0.177, 2.583, 7.159], [2.053, 7.785, 5.979], [4.343, 1.681, 6.9], [8.859, 5.316, 5.769], [8.213, 3.757, 5.336], [3.059, 2.002, 1.02], [6.795, 4.314, 7.766], [4.787, 1.429, 1.154]], "C": [[2.734, 10.346, 2.016], [8.361, 9.016, 9.067], [7.289, 3.21, 1.616], [7.612, 1.314, 6.822], [7.764, 9.737, 1.988], [2.028, 4.562, 1.193], [1.826, 7.122, 0.402], [3.238, 8.916, 8.707], [2.967, 4.828, 2.298], [0.78, 2.182, 3.034]], "H": [[0.16, 6.068, 2.662], [3.94, 8.788, 9.535], [8.222, 6.271, 5.383], [1.109, 7.772, 10.601], [7.586, 10.552, 1.281], [10.494, 10.509, 0.146], [6.715, 6.797, 8.38], [4.488, 7.875, 1.585], [9.51, 8.073, 3.926], [8.183, 5.102, 0.504], [8.553, 8.701, 8.04], [7.306, 9.277, 9.18], [8.076, 10.121, 2.964], [6.837, 9.174, 2.114], [2.782, 7.292, 10.599], [7.545, 0.677, 5.928], [8.634, 1.598, 9.666], [4.784, 0.644, 9.252], [0.126, 8.776, 1.627], [8.976, 9.883, 9.309], [7.987, 0.649, 7.613], [2.299, 9.321, 9.092], [0.192, 9.421, 6.265], [4.868, 9.53, 3.767], [4.592, 6.105, 10.453], [1.693, 6.588, 8.478], [8.601, 8.195, 9.744], [0.677, 1.986, 8.066], [1.993, 1.441, 9.435], [3.656, 9.658, 8.017], [10.004, 0.402, 5.736], [5.933, 0.66, 3.371], [9.38, 6.206, 8.124], [4.492, 8.2, 6.207], [5.188, 0.559, 0.454], [8.557, 9.098, 1.599]], "Si": [[5.581, 5.997, 4.78], [2.944, 7.367, 7.702], [6.216, 5.2, 2.61], [6.244, 3.659, 4.937], [9.264, 2.953, 9.856], [1.545, 5.028, 8.922], [2.773, 4.557, 5.299], [9.856, 4.743, 2.692], [2.903, 0.99, 5.537], [8.597, 2.239, 2.637]]}}, "notes_on_the_results": {"known_limit": "A later test found that the cells of amorphous B₅₅H₂₉C₈Si₈ at 1.583 g/cm³ (a packing of 73) have partly unmixed. On average, H is 51% of the atoms in a cell's richer half and 11% in the other, where a random mix would give about 36% and 22%. The means over the cells may therefore depend on their size, and needn't be a uniform film's. "}, "run_times": ["melt and quenches on learned NEPs in LAMMPS, and an anneal on PET-MAD-S 1.6, 6 runs (124 to 128 atoms): 5,972 to 10,881 s each on 4 vCPUs (AMD EPYC).", "r²SCAN+rVV10 relaxation in VASP, 6 runs (124 to 128 atoms): 672 to 1,252 s each on 16 vCPUs (AMD EPYC).", "r²SCAN response to a field in VASP, 4 runs (124 to 128 atoms): 1,048 to 1,796 s each on 16 vCPUs (AMD EPYC).", "r²SCAN+rVV10 force constants in VASP, 4 runs (124 to 128 atoms): 507 to 920 s each on 16 vCPUs (AMD EPYC, Intel Xeon).", "r²SCAN+rVV10 elastic constants in VASP, 5 runs (124 to 128 atoms): 1,215 to 2,765 s each on 16 vCPUs (AMD EPYC).", "HSE06 levels in VASP, 4 runs (124 to 128 atoms): 79 to 291 s each on 16 vCPUs (AMD EPYC, Intel Xeon).", "r²SCAN optical spectrum in VASP, 4 runs (124 to 128 atoms): 340 to 555 s each on 16 vCPUs (AMD EPYC).", "r²SCAN+rVV10 elastic constants in VASP, with no result: 505 s on 16 vCPUs (AMD EPYC)."]}